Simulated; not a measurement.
{"material": "amorphous Sb₃₀Ge₁₄Se₄₀Te₁₆", "family": "infrared chalcogenide glasses", "design": {"base": "Se", "second": "Sb", "second_percent": 30, "third": "Ge", "third_percent": 14, "fourth": "Te", "fourth_percent": 16}, "nominal_atomic_percent": {"Ge": 14.0, "Sb": 30.0, "Se": 40.0, "Te": 16.0}, "method": "One cell of this glass, which learned potentials quenched from the melt and DFT then relaxed. One cell's values scatter about the glass's. The melts were cooled under a load, which was chosen to bring six trial glasses near their measured densities. So fast a quench leaves more disorder than a real glass has, and the composition may really crystallise or unmix. VASP then calculated the cells in r²SCAN+rVV10 at one k-point, without spin. A cell counts as relaxed if no force is over 0.15 eV/Å. A learned potential proposes how the ions follow a strain or a field, and directions in which it slides are pinned. That can leave one cell's modulus a fifth too high. The moduli are Voigt's averages, an upper bound. Neighbours are counted within 0.4 Å of the sum of their covalent radii but not across four-membered rings, and their means are over the atoms. The mean bond length averages each kind of bond's median. The formation energy is from the elements' crystals and molecules, whose runs had their own cutoff and k-meshes, with no correction. The electrons' responses are plain r²SCAN's. The spectrum is of independent electrons on a finer mesh, with the empty bands raised by HSE06's shift. Tauc's line is fitted where α is 100,000 to 400,000 per cm. The index is at 1550 nm, from that spectrum alone. The index leaves out the defects' absorption, below the Tauc gap or under 0.25 eV in r²SCAN. A nearly gapless cell's index can be a fifth from the others'.", "check_against_measurements": {"summary": "Against measurements on chalcogenide films and glasses, this method's mean error, and its root-mean-square error in a change, were: density 3% low and 4% (32 cases, and 1 with no value); Young's modulus 14% low and 20% (32 cases); index 7% high and 11% (18 cases); dielectric constant κ 4% high and 24% (8 cases, and 2 with no value); Tauc gap 22% low and 29% (27 cases). Over amorphous materials of all sorts, they were 1% high and 2% for 50 bond lengths, and 1% high and 13% for 53 coordination numbers. Between like materials the Tauc gap did no better than predicting no change. There were too few cases to judge dielectric constant κ. No formation energy or thermal conductivity was compared.", "properties": {"density": {"bar": "met", "least_change_taken_as_resolved": "10%"}, "Young's modulus": {"bar": "missed, with an error in a change of 20%, against a bar of 13% and 44% for predicting no change", "least_change_taken_as_resolved": "22%"}, "refractive index": {"bar": "missed, with an error in a change of 11%, against a bar of 3.5% and 22% for predicting no change", "least_change_taken_as_resolved": "13%"}, "mean bond length": {"bar": "missed, with an error in a change of 2.7% among films, against a bar of 2% and 22% for predicting no change", "least_change_taken_as_resolved": "4%"}, "mean coordination number": {"bar": "missed, with an error in a change of 13% (15% among films), against a bar of 10% and 69% for predicting no change", "least_change_taken_as_resolved": "17%"}}, "failed": {"Tauc gap, between like materials": "an error in a change of 29%, against a bar of 9% and 24% for predicting no change"}}, "atoms_in_the_cell": {"Ge": 14, "Sb": 30, "Se": 40, "Te": 16}, "density_g_per_cm3": 5.285, "youngs_modulus_gpa": 21.862, "mean_coordination": 2.7, "mean_bond_length_angstrom": 2.656, "formation_energy_ev_per_atom": -0.115, "bulk_modulus_gpa": 18.075, "shear_modulus_gpa": 8.419, "failures": [], "structure_from_the_learned_potential": {"cubic_cell_side_angstrom": 14.572, "positions_angstrom": {"Ge": [[4.107, 13.495, 0.028], [14.015, 4.767, 10.414], [0.654, 2.484, 13.112], [2.244, 4.562, 8.171], [5.646, 3.397, 7.651], [12.769, 11.822, 1.508], [3.1, 6.192, 2.502], [6.921, 12.2, 13.1], [1.775, 14.128, 0.346], [7.507, 6.665, 11.863], [10.294, 8.589, 9.875], [13.964, 14.238, 4.396], [0.626, 12.331, 1.497], [6.645, 10.29, 10.309]], "Sb": [[0.14, 8.245, 0.074], [3.802, 5.183, 11.469], [14.049, 4.936, 1.856], [12.05, 11.728, 11.894], [2.679, 9.787, 9.44], [5.097, 8.539, 14.489], [11.876, 0.766, 2.828], [14.072, 10.074, 4.693], [8.216, 1.712, 4.205], [5.339, 1.308, 14.404], [11.07, 8.397, 2.236], [7.066, 13.314, 2.612], [11.176, 14.572, 7.637], [10.929, 4.311, 11.498], [2.038, 1.637, 2.014], [6.935, 6.584, 1.069], [6.92, 14.379, 8.967], [4.831, 10.434, 4.745], [9.037, 5.061, 6.91], [3.209, 13.693, 10.115], [3.256, 7.356, 6.208], [0.387, 11.303, 12.285], [12.175, 7.043, 5.854], [14.117, 7.084, 9.051], [6.125, 3.72, 10.353], [0.388, 0.804, 7.722], [10.062, 4.714, 2.908], [9.14, 11.121, 6.116], [8.59, 10.88, 1.969], [10.09, 0.341, 11.738]], "Se": [[1.593, 4.595, 3.429], [1.778, 9.363, 7.047], [9.85, 12.444, 8.233], [0.965, 0.037, 12.751], [4.562, 12.048, 12.715], [7.394, 5.946, 9.64], [5.301, 7.708, 11.976], [13.123, 5.275, 12.579], [0.409, 8.682, 12.112], [9.345, 2.269, 1.855], [2.777, 14.498, 7.647], [8.062, 12.202, 11.02], [10.93, 6.2, 0.834], [6.291, 1.237, 6.841], [5.472, 8.68, 6.555], [10.859, 2.316, 13.161], [1.278, 12.841, 3.726], [7.676, 10.185, 14.169], [3.526, 3.529, 6.511], [9.478, 8.022, 12.08], [13.417, 7.747, 3.431], [11.99, 11.29, 3.695], [11.413, 13.646, 0.848], [12.468, 4.215, 3.823], [0.427, 1.68, 5.276], [3.193, 6.48, 9.27], [2.733, 2.975, 14.434], [12.479, 9.49, 6.67], [11.42, 6.675, 8.84], [0.786, 11.557, 9.69], [6.619, 4.98, 6.113], [10.023, 3.013, 5.661], [12.36, 3.238, 9.574], [5.217, 0.797, 10.679], [4.915, 12.08, 1.797], [5.29, 5.248, 2.588], [7.365, 4.961, 13.484], [12.201, 9.968, 10.028], [12.192, 9.892, 0.169], [2.754, 8.228, 3.769]], "Te": [[12.54, 14.187, 10.367], [4.776, 11.681, 8.685], [0.153, 5.389, 6.846], [2.689, 6.653, 14.55], [1.942, 10.177, 1.028], [6.649, 12.496, 5.592], [8.256, 9.209, 8.261], [7.833, 14.278, 14.38], [13.761, 2.28, 0.876], [4.969, 1.412, 2.601], [9.493, 7.277, 5.006], [6.888, 9.095, 3.315], [1.614, 3.155, 10.344], [13.555, 12.986, 6.761], [9.062, 1.698, 9.457], [9.964, 14.034, 4.695]]}}, "structure_relaxed_by_dft": {"cubic_cell_side_angstrom": 14.583, "positions_angstrom": {"Ge": [[4.009, 13.483, 0.031], [14.198, 4.808, 10.437], [0.476, 2.499, 13.208], [2.148, 3.88, 7.695], [5.666, 3.512, 7.167], [12.787, 11.891, 1.497], [3.071, 6.104, 2.516], [6.826, 12.056, 13.147], [1.649, 14.1, 0.354], [7.305, 6.859, 11.745], [10.314, 8.602, 10.015], [13.957, 14.132, 4.452], [0.624, 12.31, 1.654], [6.464, 10.351, 9.943]], "Sb": [[0.079, 8.351, 0.033], [3.671, 5.148, 11.304], [13.925, 4.961, 1.957], [12.315, 11.795, 12.045], [3.018, 9.975, 9.195], [5.061, 8.676, 0.056], [11.839, 0.714, 2.996], [13.711, 10.056, 4.82], [8.34, 1.768, 4.428], [5.343, 1.241, 14.418], [11.021, 8.333, 2.316], [6.93, 13.225, 2.732], [11.575, 14.351, 7.673], [11.009, 4.225, 11.454], [1.997, 1.619, 2.034], [6.832, 6.53, 0.928], [7.033, 14.545, 9.023], [4.691, 10.536, 5.1], [9.318, 4.562, 7.359], [3.106, 14.055, 9.837], [3.089, 7.135, 6.407], [0.67, 11.38, 12.264], [11.403, 6.42, 6.267], [0.113, 7.093, 9.124], [5.943, 3.877, 9.887], [0.491, 1.678, 7.574], [10.013, 4.666, 2.963], [9.988, 10.75, 6.376], [8.265, 10.639, 2.275], [10.338, 0.203, 11.671]], "Se": [[1.516, 4.523, 3.428], [1.706, 9.355, 7.047], [9.966, 12.44, 8.374], [0.708, 14.578, 12.822], [4.471, 12.028, 12.721], [7.082, 6.296, 9.459], [5.377, 8.253, 12.038], [13.14, 5.363, 12.52], [0.867, 8.779, 12.144], [9.494, 2.279, 1.929], [2.779, 0.406, 7.461], [8.028, 11.895, 11.107], [10.867, 5.989, 0.901], [6.348, 1.192, 6.789], [5.292, 8.842, 6.988], [11.219, 2.169, 13.069], [1.393, 12.93, 3.818], [7.679, 10.104, 14.344], [3.778, 3.743, 5.74], [9.433, 7.904, 12.133], [13.408, 7.859, 3.293], [11.714, 11.178, 3.536], [11.491, 13.763, 0.856], [12.4, 4.295, 3.994], [0.103, 1.777, 5.056], [2.8, 6.868, 9.547], [2.668, 2.871, 14.409], [12.245, 9.31, 6.862], [11.463, 6.742, 9.075], [0.992, 11.658, 9.679], [7.168, 4.963, 5.959], [10.327, 2.66, 5.832], [12.539, 3.363, 9.476], [5.238, 1.016, 10.588], [4.732, 12.054, 1.815], [5.262, 5.129, 2.467], [7.064, 5.06, 13.284], [12.324, 9.803, 10.424], [12.399, 10.15, 14.502], [2.737, 8.014, 3.928]], "Te": [[12.833, 14.234, 10.29], [4.742, 12.191, 8.379], [0.304, 5.713, 6.646], [2.681, 6.73, 0.022], [1.874, 10.112, 1.255], [6.912, 12.236, 5.51], [8.406, 9.155, 8.216], [7.786, 14.16, 14.322], [13.691, 2.242, 1.113], [4.997, 1.371, 2.608], [9.407, 7.675, 4.654], [6.259, 8.947, 3.295], [1.746, 3.164, 10.708], [13.737, 12.778, 6.683], [9.237, 1.753, 9.568], [9.738, 13.886, 4.542]]}}, "run_times": ["melt and quench on a learned NEP in LAMMPS, and an anneal on PET-MAD-S 1.6, 6 runs (100 atoms): 1,017 to 1,282 s each on 4 vCPUs (AMD EPYC).", "r²SCAN+rVV10 relaxation in VASP, 6 runs (100 atoms): 1,000 to 2,300 s each on 16 vCPUs (AMD EPYC).", "r²SCAN response to a field in VASP, 3 runs (100 atoms): 1,826 to 3,562 s each on 16 vCPUs (AMD EPYC).", "r²SCAN+rVV10 force constants in VASP, 3 runs (100 atoms): 627 to 755 s each on 16 vCPUs (AMD EPYC).", "r²SCAN+rVV10 elastic constants in VASP, 6 runs (100 atoms): 894 to 1,393 s each on 16 vCPUs (AMD EPYC).", "HSE06 levels in VASP, 4 runs (100 atoms): 205 to 322 s each on 16 vCPUs (AMD EPYC, Intel Xeon).", "r²SCAN optical spectrum in VASP, 4 runs (100 atoms): 634 to 826 s each on 16 vCPUs (AMD EPYC, Intel Xeon).", "r²SCAN response to a field in VASP, with no result: 9,199 s on 16 vCPUs (AMD EPYC)."]}